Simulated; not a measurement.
{"series": "The resistance of the Σ9 (552)/(-1-12)[1-10] asymmetric tilt boundary in cubic conductors", "what_changes": "the conductor, and with it any crystal structure and the boundary's lowest form, such as which element lies on its plane", "about": "These values are gathered from the members' own records, and the series may have further members that aren't given here. A pair of members is compared in the methods that have both. The methods disagree on it if two put it in opposite orders, each by more than any stated margin, and it's otherwise too close to tell if one is within that margin. Signs are counted likewise. A percentage is null where the mean size is within the margin. Agreement between methods doesn't show that they're right.", "quantities": [{"quantity": "the specific resistance at 300 K, in fΩ m²", "methods_and_checks": [{"for": ["Cu (fcc)", "Al (fcc)", "Nb (bcc)", "Rh (fcc)"], "about": "Landauer transmission from plane-wave DFT, in r²SCAN, PBEsol and LAK (the meta-GGA of Lebeda, Aschebrock and Kümmel), across one flat, ordered boundary that r²SCAN relaxed from potentials' proposals. The resistance leaves out the perfect crystals' ballistic one. This method missed its lab check. As a share of what measured polycrystals show for each boundary crossed, which is itself uncertain by up to twofold, the median resistance of clean coincidence boundaries was about 90% in Al, 20% in Cu and 20% in Ni. Against less certain measurements it was about 50% in Au and 80% in Mo. Aluminium's coherent twin resisted 9 times as much as in its one measurement, in each of two programs. Earlier studies by this method missed too, as real boundaries in bulk metals resisted more than the calculated ones."}, {"for": ["CoAl (CsCl type)"], "about": "The resistance leaves out the perfect crystals' ballistic one. We found no usable measurement of the resistance of a boundary or fault in such a compound. On elemental metals' clean boundaries this method missed its lab check, as in earlier studies, since real polycrystals resisted up to several times as much."}, {"for": ["Ir (fcc)", "Ta (bcc)", "W (bcc)"], "about": "Landauer transmission from plane-wave DFT, in r²SCAN, PBEsol, LAK (the meta-GGA of Lebeda, Aschebrock and Kümmel) and PBEsol+SOC (with spin–orbit coupling), across one flat, ordered boundary that r²SCAN relaxed from potentials' proposals. The resistance leaves out the perfect crystals' ballistic one. This method missed its lab check. As a share of what measured polycrystals show for each boundary crossed, which is itself uncertain by up to twofold, the median resistance of clean coincidence boundaries was about 90% in Al, 20% in Cu and 20% in Ni. Against less certain measurements it was about 50% in Au and 80% in Mo. Aluminium's coherent twin resisted 9 times as much as in its one measurement, in each of two programs. Earlier studies by this method missed too, as real boundaries in bulk metals resisted more than the calculated ones."}, {"for": ["IrAl (CsCl type)"], "about": "Landauer transmission from plane-wave DFT, in r²SCAN, PBEsol, LAK (the meta-GGA of Lebeda, Aschebrock and Kümmel) and PBEsol+SOC (with spin–orbit coupling), across one flat, ordered boundary that r²SCAN relaxed from potentials' proposals. The resistance leaves out the perfect crystals' ballistic one. We found no usable measurement of the resistance of a boundary or fault in such a compound. On elemental metals' clean boundaries this method missed its lab check, as in earlier studies, since real polycrystals resisted up to several times as much."}, {"for": ["NiAl (CsCl type)", "RhAl (CsCl type)"], "about": "Landauer transmission from plane-wave DFT, in r²SCAN, PBEsol and LAK (the meta-GGA of Lebeda, Aschebrock and Kümmel), across one flat, ordered boundary that r²SCAN relaxed from potentials' proposals. The resistance leaves out the perfect crystals' ballistic one. We found no usable measurement of the resistance of a boundary or fault in such a compound. On elemental metals' clean boundaries this method missed its lab check, as in earlier studies, since real polycrystals resisted up to several times as much."}, {"for": ["RuAl (CsCl type)"], "about": "Landauer transmission from plane-wave DFT, in r²SCAN, PBEsol and LDA, across one flat, ordered boundary that r²SCAN relaxed from potentials' proposals. The resistance leaves out the perfect crystals' ballistic one. We found no usable measurement of the resistance of a boundary or fault in such a compound. On elemental metals' clean boundaries this method missed its lab check, as in earlier studies, since real polycrystals resisted up to several times as much."}, {"for": ["V (bcc)"], "about": "The resistance leaves out the perfect crystals' ballistic one. This method missed its lab check. As a share of what measured polycrystals show for each boundary crossed, which is itself uncertain by up to twofold, the median resistance of clean coincidence boundaries was about 90% in Al, 20% in Cu and 20% in Ni. Against less certain measurements it was about 50% in Au and 80% in Mo. Aluminium's coherent twin resisted 9 times as much as in its one measurement, in each of two programs. Earlier studies by this method missed too, as real boundaries in bulk metals resisted more than the calculated ones."}], "members": [{"member": "Cu (fcc)", "note": "The bicrystal in which it was searched was distorted even in its grains' middles, so thicker grains may have another form. An atom moved by 0.5 Å in the last relaxation, so this form differs from the bicrystal's.", "r²SCAN": 0.186, "PBEsol": 0.183, "LAK": 0.192}, {"member": "Al (fcc)", "r²SCAN": 0.413, "PBEsol": 0.364, "LAK": 0.425}, {"member": "CoAl (CsCl type)"}, {"member": "Ir (fcc)", "r²SCAN": 0.602, "PBEsol": 0.588, "LAK": 0.634, "PBEsol+SOC": 0.637}, {"member": "IrAl (CsCl type)", "note": "In r²SCAN, PBEsol, LAK and PBEsol+SOC: a crystal's potential in the slab strays from its bulk's by over 0.15 eV somewhere, so the slab may be too short. In the transmission's longer slab r²SCAN leaves a force of 0.17 eV/Å on a relaxed atom.", "r²SCAN": 11.5, "PBEsol": 9.86, "LAK": 14.9, "PBEsol+SOC": 10.8}, {"member": "Nb (bcc)", "r²SCAN": 0.559, "PBEsol": 0.545, "LAK": 0.574}, {"member": "NiAl (CsCl type)", "note": "The bicrystal in which it was searched was distorted even in its grains' middles, so thicker grains may have another form.", "r²SCAN": 0.879, "PBEsol": 0.839, "LAK": 0.939}, {"member": "Rh (fcc)", "r²SCAN": 0.411, "PBEsol": 0.42, "LAK": 0.397}, {"member": "RhAl (CsCl type)", "r²SCAN": 3.86, "PBEsol": 3.7, "LAK": 4.19}, {"member": "RuAl (CsCl type)", "note": "In PBEsol and LDA: the program warned of lost moment.", "r²SCAN": 1.44, "PBEsol": 1.27, "LDA": 1.26}, {"member": "Ta (bcc)", "note": "The bicrystal in which it was searched was distorted even in its grains' middles, so thicker grains may have another form. In the transmission's longer slab r²SCAN leaves a force of 0.10 eV/Å on a relaxed atom.", "r²SCAN": 1.2, "PBEsol": 1.1, "LAK": 1.34, "PBEsol+SOC": 1.11}, {"member": "V (bcc)"}, {"member": "W (bcc)", "note": "In the transmission's longer slab r²SCAN leaves a force of 0.12 eV/Å on a relaxed atom.", "r²SCAN": 1.67, "PBEsol": 1.51, "LAK": 1.97, "PBEsol+SOC": 1.78}]}]}